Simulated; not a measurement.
{"formula": "Zr6Pd2O", "space_group": "P2_1/c", "property": "electric field gradients and quadrupole couplings", "method": {"name": "r²SCAN", "program": "dft", "known_error": "In our tests on 74 crystals, 83 quadrupole couplings of various elements lay typically 10% from the measured ones, and within 25% four times in five, though small ones can be far off."}, "notes": ["The gradients are for atoms at rest. Vzz is the tensor's principal value of largest size. A coupling is the size of eQVzz/h, for the isotope's tabulated quadrupole moment Q (Stone, IAEA, INDC(NDS)-0833, 2021). A site's number counts its element's sites in the structure's order."], "caution": "Some of these results are doubtful; see the notes after them.", "values": {"sites": {"Zr1": {"Vzz_1e21_V_per_m2": -3.14, "asymmetry": 0.79, "isotope": "91Zr", "quadrupole_coupling_size_MHz": 13.4, "highest_NQR_line_MHz": 3.65}, "Zr2": {"Vzz_1e21_V_per_m2": -3.31, "asymmetry": 0.88, "isotope": "91Zr", "quadrupole_coupling_size_MHz": 14.1, "highest_NQR_line_MHz": 3.81}, "Zr3": {"Vzz_1e21_V_per_m2": 4.92, "asymmetry": 0.74, "isotope": "91Zr", "quadrupole_coupling_size_MHz": 20.9, "highest_NQR_line_MHz": 5.77}, "Pd": {"Vzz_1e21_V_per_m2": null}, "O": {"Vzz_1e21_V_per_m2": -1.91, "asymmetry": 0.8, "Vzz_axis": "at 30° to its shortest bond (to Zr)", "isotope": "17O", "quadrupole_coupling_size_MHz": 1.18, "highest_NQR_line_MHz": 0.323}}}, "structure": {"cell": {"a": 5.816, "b": 6.33, "c": 10.881, "beta": 119.75}, "sites": [["Zr", "4e", 0.091, 0.0249, 0.2421], ["Zr", "4e", 0.2047, 0.6848, 0.0473], ["Zr", "4e", 0.3798, 0.1911, 0.0458], ["Pd", "4e", 0.3552, 0.1088, 0.7546], ["O", "2a", 0, 0, 0]], "relaxed_in": "r²SCAN", "starting_structure": "a calculated one from the Alexandria database"}, "ground_state": {"method": "r²SCAN", "program": "dft", "energy_above_hull_meV_per_atom": 76, "magnetic_order": "none"}, "notes_on_the_results": {"notes": ["In 10²¹ V/m², Vzz comes out as +16.9 (asymmetry 0.22) at Pd. That isn't given as a value, since it's what is left of large parts that cancel, on which our codes have disagreed.", "By Löwdin's projections, O's p orbital along the axis of Vzz holds 1.66 electrons, and the two across it 1.64 each on average. These counts move charge from anions to cations, so they compare only between sites with like neighbours, and to about 0.03 electron. In our tests an imbalance of under 0.2 electron followed the gradient poorly.", "At Zr1, Zr2 and Zr3, a coarser mesh of k-points may change the gradient by up to a quarter, or by 0.04 × 10²¹ V/m² where it is small.", "Where the asymmetry is near 1, Vzz's sign and axis say little."]}, "run_times": {"this_property": ["r²SCAN single point with electric field gradients, 2 runs (18 atoms): 32 s (280 k-points) and 69 s (560 k-points) on 16 vCPUs (Intel Xeon).", "r²SCAN single point (18 atoms, 280 k-points): 33 s on 16 vCPUs (Intel Xeon).", "Together these used 36 vCPU-minutes."]}}